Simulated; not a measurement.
{"material": "amorphous SiO₂/largely crystalline HfO₂ with an oxide layer of Gd, at 10.9×10¹⁴ cations/cm²", "family": "thinner and thicker dipole layers between amorphous silica and largely crystalline hafnia", "design": {"dopant": "Gd", "codopant": null, "share": 50, "cations": 12}, "added_cations_1e14_per_cm2": {"Gd": 10.88}, "method": "Learned potentials made this structure. NEP89 quenched the two films, and PET-MAD relaxed them, and then, with every mass set to 25 u, melted the middle of the stack at 5000 K, held it at 3200 K for 4.5 ps, cooled it to 1400 K in 9 ps and then to 100 K, and relaxed it. r²SCAN in VASP at 420 eV (PAW, Γ point, dipole correction) then relaxed it for up to 12 steps, towards 0.12 eV/Å. Atoms tagged 0 stayed where the potentials put them, and those tagged 2 moved as one body. A threshold shift is the vacuum step of a blank, which is the same stack with a layer of HfO₂, less this stack's. The learned potential is poor for open 4f shells, so it melted Y in place of Gd, and only the DFT relaxation tells the two apart. There Gd is trivalent, with its 4f electrons held in the core, so their levels are left out of the gap. Our DFT code has no PAW file of Eu, Gd or Yb with 4f in the core, so VASP calculated these cells. The undoped ones are our DFT code's. The blank's layer has as many cations as this one. What HSE06 adds to the blank is taken from a blank with eight. No cell was tested for whether bonds still join the silica to the hafnia.", "check_against_measurements": "At this dose the method failed its check. With La, Al and Y, mean shifts from the blank were 0.37 V off, where predicting no shift gives 0.29, though the three came out in the measured order. From the stack with no layer, which wasn't the check's zero, they were 0.20 V off. The measured values were interpolated or scaled from other doses, and the other elements and quantities are unchecked at this one. Measured with Gd alone, in other stacks: about −0.35 V from a cap of unknown dose, though +0.11 V without the gate's silicon overlayer (Caraveo-Frescas et al., Applied Physics Letters, 2012).", "limits": "There is no silicon channel, gate metal or fixed charge, and the layer was put at the interface by hand. The potentials have no explicit long-range electrostatics. PET-MAD's energies favour large dipoles more than r²SCAN's do, so it probably exaggerates differences between layers. The slab's free faces can set its gap. The melt's height is fixed by an assumed volume for each oxide, which the added thickness mostly repeats.", "note": "This is one small glass. Its step scatters from glass to glass by 0.6 to 1.2 V, depending on the layer, so only the mean of many is a prediction. A state's shares are of its weight inside VASP's PAW spheres, and another division would give other shares.", "zero_of_the_shifts": "The blank only adds HfO₂ to HfO₂, which should shift nothing, yet its vacuum step lies 0.41 ± 0.05 V from that of the stack with no layer, for an unknown cause. So the zero of these shifts is unsure by about that much, and those from the blank were mostly more negative than the measured ones.", "threshold_shift_of_all_cells_V": {"mean": -0.701, "standard_error": 0.078, "cells": 128, "mean_from_the_stack_with_no_layer": -0.291}, "r2SCAN": {"vacuum_step_hafnia_less_silica_eV": -0.669, "slab_gap_eV": 4.356, "highest_filled_state_shares": {"O": 0.91, "Si": 0.0, "Hf": 0.01, "Gd": 0.08}, "lowest_empty_state_shares": {"O": 0.22, "Si": 0.03, "Hf": 0.24, "Gd": 0.51}, "threshold_shift_V": -1.018, "largest_force_left_eV_per_angstrom": 0.089, "dopants": {"Gd": {"effective_coordination_number": 5.47, "oxygen_bond_angstrom": 2.309, "share_of_its_oxygens_on_Si": 0.31, "share_of_its_oxygens_on_Hf": 0.53}}, "Si_O_Si_bridges": 44, "oxygens_on_one_Si": 8, "O_O_bonds": 0}, "structure_from_the_learned_potentials": {"cell_angstrom": [10.5, 10.5, 31.0], "elements": "O O O O O Si O Si O O O O Si O Si O Si O Si O O O O Si O Si Si Si O Si O O O Si O Si Si O Si Si O O Si O O Si O Si O O O O O O O Si Si O O O O Si O O O O O O Si O O Si O Hf O O O O Hf Hf O O Hf O O Hf O O Hf O Hf O O O O O Hf O Hf O O O O O O O Hf O O O Hf Hf Hf O O Hf O Hf Hf O O O Hf Hf Hf O O O O O O Hf Hf Hf O O Hf O O O O O O Hf O O O Gd O Gd Gd Gd O O O O O O Gd Gd O Gd O Gd O O O Gd O Gd O Gd Gd O", "tags": "000101110101011001100000000101101110000000101101110011000101111110111101122221211211221121212222121122221221211221121212221111222112111211111212111111111111111111111111111111", "positions_angstrom": [[1.98, 3.914, 8.196], [7.871, 2.614, 8.314], [5.545, 5.747, 6.818], [5.226, 8.103, 10.725], [4.013, 0.08, 6.238], [1.868, 1.328, 12.352], [3.08, 4.034, 10.901], [1.649, 4.27, 11.71], [9.98, 6.447, 5.436], [7.363, 5.241, 12.671], [4.756, 4.007, 8.586], [6.114, 0.731, 12.137], [0.583, 4.335, 8.926], [7.107, 9.709, 10.122], [3.931, 8.518, 11.614], [0.914, 9.46, 9.176], [7.845, 2.907, 6.699], [1.246, 2.844, 12.398], [2.117, 10.387, 9.752], [8.814, 4.104, 6.178], [8.344, 1.584, 5.864], [6.611, 7.559, 8.495], [1.002, 4.284, 5.782], [5.262, 9.753, 6.854], [1.362, 9.98, 6.662], [8.335, 0.04, 6.386], [10.143, 5.045, 6.277], [8.459, 3.051, 14.901], [5.351, 8.254, 6.23], [5.851, 4.778, 12.432], [8.356, 3.007, 13.269], [2.798, 0.661, 8.49], [10.091, 4.949, 12.8], [7.546, 0.193, 11.351], [3.518, 1.474, 12.584], [9.176, 7.733, 6.075], [5.084, 4.227, 7.016], [10.095, 8.07, 7.371], [2.203, 3.553, 6.608], [0.196, 9.522, 7.727], [6.27, 3.27, 6.448], [4.989, 9.603, 8.441], [4.974, 1.88, 12.015], [9.394, 0.018, 7.641], [8.417, 1.348, 10.587], [4.48, 3.844, 10.131], [2.123, 1.965, 6.303], [3.34, 6.251, 13.278], [8.248, 10.023, 12.616], [5.5, 4.871, 10.87], [6.756, 10.362, 6.725], [8.835, 9.25, 5.457], [3.107, 7.147, 11.95], [4.181, 9.14, 13.077], [10.26, 2.956, 9.098], [2.582, 0.539, 6.89], [6.294, 7.138, 6.948], [3.087, 9.451, 10.615], [7.734, 7.048, 6.267], [4.846, 5.642, 13.356], [8.519, 3.89, 10.758], [8.701, 4.308, 12.337], [0.473, 7.538, 15.223], [2.161, 5.111, 13.077], [1.565, 0.965, 10.8], [10.331, 5.324, 7.879], [4.942, 2.317, 10.472], [0.826, 4.901, 10.436], [8.755, 2.667, 9.692], [5.454, 3.204, 12.931], [3.7, 4.014, 6.2], [5.989, 8.747, 9.447], [3.063, 6.978, 14.68], [1.925, 7.426, 24.036], [5.423, 0.744, 25.564], [0.175, 1.057, 23.737], [5.422, 3.551, 25.502], [1.89, 7.708, 21.856], [8.926, 2.176, 24.031], [5.316, 1.134, 20.14], [5.525, 10.177, 21.482], [1.923, 0.744, 25.559], [3.702, 3.849, 21.473], [7.094, 2.249, 19.948], [5.427, 8.804, 25.51], [5.426, 7.428, 24.04], [1.891, 10.215, 21.644], [1.959, 2.451, 21.891], [3.676, 10.092, 25.135], [3.699, 7.682, 19.983], [0.177, 10.094, 25.133], [7.078, 4.934, 19.49], [3.675, 1.058, 23.744], [8.926, 5.991, 25.561], [5.42, 5.99, 25.564], [7.179, 8.836, 23.559], [1.944, 1.212, 20.18], [0.175, 6.31, 23.742], [9.144, 1.4, 20.015], [5.403, 7.644, 21.902], [1.924, 5.99, 25.557], [3.675, 6.311, 23.741], [1.921, 3.551, 25.496], [7.174, 6.312, 23.748], [8.858, 4.924, 21.518], [3.668, 3.58, 23.546], [0.172, 4.84, 25.126], [5.941, 10.472, 18.534], [0.175, 8.831, 23.556], [1.987, 5.011, 21.657], [0.195, 3.969, 21.417], [3.671, 4.84, 25.128], [5.424, 2.176, 24.035], [4.056, 4.93, 16.281], [5.139, 8.571, 16.106], [7.176, 10.094, 25.14], [5.412, 2.417, 21.903], [1.924, 2.176, 24.028], [7.159, 8.898, 21.506], [1.928, 8.802, 25.505], [8.924, 3.552, 25.5], [0.17, 3.582, 23.543], [1.964, 6.432, 20.096], [5.378, 6.417, 20.039], [0.168, 9.099, 21.325], [8.628, 10.187, 21.029], [7.173, 3.585, 23.549], [7.175, 1.061, 23.75], [8.927, 8.803, 25.513], [2.186, 6.437, 17.908], [9.312, 1.711, 15.214], [7.173, 4.841, 25.132], [7.175, 3.808, 21.396], [3.634, 9.05, 21.427], [8.971, 7.762, 21.838], [8.93, 0.745, 25.561], [3.836, 6.948, 16.75], [3.586, 10.441, 19.8], [3.66, 5.108, 19.729], [0.328, 2.599, 19.914], [8.97, 2.415, 21.816], [3.684, 8.834, 23.554], [8.893, 1.985, 18.091], [8.926, 7.43, 24.041], [9.172, 4.334, 15.555], [0.416, 10.162, 16.149], [2.687, 8.83, 16.813], [6.912, 8.573, 17.549], [3.695, 2.492, 19.97], [0.499, 5.274, 14.899], [0.445, 8.237, 17.392], [7.077, 3.266, 17.915], [8.896, 7.582, 17.836], [0.232, 0.069, 19.74], [4.5, 0.837, 15.36], [7.645, 9.579, 15.608], [6.976, 2.998, 15.609], [2.211, 1.501, 18.04], [2.082, 9.06, 14.724], [8.94, 6.486, 19.808], [1.261, 0.267, 13.403], [0.294, 1.832, 16.912], [0.304, 5.261, 19.787], [9.38, 10.177, 14.536], [4.977, 2.661, 17.55], [5.476, 4.963, 21.555], [0.432, 7.888, 19.745], [3.958, 0.101, 17.4], [1.4, 3.667, 16.303], [5.802, 9.826, 14.455], [5.392, 6.8, 18.013], [4.848, 3.023, 15.36], [2.982, 3.838, 17.907], [6.998, 7.777, 19.863]]}, "structure_after_r2SCAN": {"cell_angstrom": [10.5, 10.5, 31.0], "elements": "O O O O O Si O Si O O O O Si O Si O Si O Si O O O O Si O Si Si Si O Si O O O Si O Si Si O Si Si O O Si O O Si O Si O O O O O O O Si Si O O O O Si O O O O O O Si O O Si O Hf O O O O Hf Hf O O Hf O O Hf O O Hf O Hf O O O O O Hf O Hf O O O O O O O Hf O O O Hf Hf Hf O O Hf O Hf Hf O O O Hf Hf Hf O O O O O O Hf Hf Hf O O Hf O O O O O O Hf O O O Gd O Gd Gd Gd O O O O O O Gd Gd O Gd O Gd O O O Gd O Gd O Gd Gd O", "tags": "000101110101011001100000000101101110000000101101110011000101111110111101122221211211221121212222121122221221211221121212221111222112111211111212111111111111111111111111111111", "positions_angstrom": [[1.98, 3.914, 8.196], [7.871, 2.614, 8.314], [5.545, 5.747, 6.818], [5.308, 8.146, 10.705], [4.013, 0.08, 6.238], [1.934, 1.393, 12.282], [3.114, 4.08, 10.903], [1.662, 4.322, 11.695], [9.98, 6.447, 5.436], [7.449, 5.266, 12.645], [4.756, 4.007, 8.586], [6.157, 0.706, 12.015], [0.583, 4.335, 8.926], [7.193, 9.737, 10.017], [3.992, 8.528, 11.554], [0.914, 9.46, 9.176], [7.845, 2.907, 6.699], [1.282, 2.888, 12.376], [2.122, 10.388, 9.743], [8.814, 4.104, 6.178], [8.344, 1.584, 5.864], [6.611, 7.559, 8.495], [1.002, 4.284, 5.782], [5.262, 9.753, 6.854], [1.362, 9.98, 6.662], [8.335, 0.04, 6.386], [10.143, 5.045, 6.277], [8.692, 2.866, 14.702], [5.351, 8.254, 6.23], [5.955, 4.773, 12.348], [8.549, 3.005, 13.087], [2.798, 0.661, 8.49], [10.174, 5.043, 12.722], [7.609, 0.19, 11.278], [3.579, 1.547, 12.523], [9.176, 7.733, 6.075], [5.084, 4.227, 7.016], [10.095, 8.07, 7.371], [2.203, 3.553, 6.608], [0.196, 9.522, 7.727], [6.27, 3.27, 6.448], [4.989, 9.603, 8.441], [5.042, 1.874, 11.933], [9.394, 0.018, 7.641], [8.458, 1.387, 10.578], [4.498, 3.862, 10.122], [2.123, 1.965, 6.303], [3.428, 6.245, 13.208], [8.258, 9.977, 12.55], [5.576, 4.878, 10.8], [6.756, 10.362, 6.725], [8.835, 9.25, 5.457], [3.2, 7.143, 11.881], [4.297, 9.166, 12.988], [10.26, 2.956, 9.098], [2.582, 0.539, 6.89], [6.294, 7.138, 6.948], [3.097, 9.444, 10.59], [7.734, 7.048, 6.267], [4.908, 5.586, 13.266], [8.542, 3.98, 10.675], [8.795, 4.371, 12.251], [0.632, 7.803, 14.957], [2.206, 5.161, 13.039], [1.603, 1.022, 10.742], [10.331, 5.324, 7.879], [4.957, 2.322, 10.402], [0.856, 4.937, 10.407], [8.76, 2.701, 9.678], [5.62, 3.182, 12.802], [3.7, 4.014, 6.2], [6.04, 8.778, 9.415], [3.204, 6.982, 14.604], [2.308, 7.488, 23.726], [5.805, 0.805, 25.253], [0.557, 1.118, 23.427], [5.804, 3.612, 25.191], [2.28, 7.771, 21.582], [9.308, 2.238, 23.72], [5.683, 1.206, 19.878], [5.906, 10.229, 21.188], [2.305, 0.805, 25.248], [4.085, 3.908, 21.198], [7.459, 2.298, 19.682], [5.809, 8.865, 25.199], [5.808, 7.489, 23.73], [2.249, 10.261, 21.345], [2.306, 2.505, 21.594], [4.058, 10.153, 24.825], [4.07, 7.75, 19.714], [0.559, 10.155, 24.823], [7.427, 4.979, 19.249], [4.057, 1.119, 23.433], [9.308, 6.052, 25.25], [5.802, 6.051, 25.253], [7.561, 8.897, 23.248], [2.289, 1.263, 19.901], [0.557, 6.371, 23.431], [9.498, 1.432, 19.74], [5.782, 7.705, 21.611], [2.306, 6.051, 25.246], [4.057, 6.372, 23.43], [2.304, 3.612, 25.186], [7.556, 6.373, 23.438], [9.258, 4.925, 21.231], [4.051, 3.641, 23.236], [0.554, 4.901, 24.815], [6.321, 10.5, 18.31], [0.557, 8.892, 23.245], [2.367, 5.059, 21.403], [0.592, 3.989, 21.128], [4.053, 4.902, 24.817], [5.806, 2.237, 23.724], [4.416, 4.959, 16.128], [5.456, 8.48, 15.792], [7.558, 10.155, 24.829], [5.788, 2.474, 21.609], [2.306, 2.237, 23.717], [7.527, 8.955, 21.215], [2.31, 8.863, 25.194], [9.306, 3.613, 25.189], [0.552, 3.643, 23.232], [2.348, 6.484, 19.87], [5.755, 6.464, 19.806], [0.528, 9.156, 21.063], [8.99, 10.225, 20.73], [7.555, 3.646, 23.238], [7.557, 1.122, 23.439], [9.309, 8.864, 25.202], [2.517, 6.46, 17.694], [9.574, 1.54, 14.913], [7.555, 4.902, 24.822], [7.551, 3.853, 21.111], [4.01, 9.118, 21.142], [9.34, 7.824, 21.56], [9.312, 0.806, 25.25], [4.174, 6.974, 16.557], [3.951, 10.528, 19.563], [4.042, 5.185, 19.509], [0.675, 2.626, 19.614], [9.345, 2.439, 21.526], [4.066, 8.895, 23.243], [9.207, 1.991, 17.834], [9.308, 7.491, 23.731], [9.385, 4.113, 15.494], [0.823, 10.266, 16.016], [3.069, 8.854, 16.688], [7.246, 8.543, 17.308], [4.042, 2.553, 19.713], [0.604, 5.401, 14.857], [0.819, 8.392, 17.258], [7.421, 3.306, 17.623], [9.277, 7.548, 17.544], [0.589, 0.091, 19.451], [4.711, 0.78, 15.099], [7.959, 9.547, 15.439], [7.192, 2.799, 15.353], [2.532, 1.586, 17.784], [2.489, 9.217, 14.593], [9.326, 6.498, 19.548], [1.388, 0.277, 13.285], [0.576, 1.922, 16.615], [0.742, 5.262, 19.502], [9.765, 9.881, 14.359], [5.277, 2.606, 17.341], [5.859, 5.01, 21.3], [0.791, 7.908, 19.53], [4.306, 0.176, 17.219], [1.691, 3.812, 16.039], [6.166, 9.821, 14.214], [5.737, 6.816, 17.796], [5.04, 2.996, 15.173], [3.244, 3.922, 17.72], [7.376, 7.805, 19.599]]}, "run_times": ["melt and quench of 2 cells with the learned potential PET-MAD, 64 runs (174 atoms): 2,160 to 6,438 s each on 4 vCPUs (AMD EPYC, Intel Xeon).", "r²SCAN relaxation in VASP, 128 runs (174 atoms): 1,332 to 7,507 s each on 16 vCPUs (AMD EPYC, Intel Xeon).", "HSE06 single point in VASP, 4 runs (174 atoms): 1,498 to 1,744 s each on 16 vCPUs (AMD EPYC)."]}